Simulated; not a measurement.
{"formula": "CsCuPuTe3", "space_group": "Cmcm", "property": "magnetic ground state among collinear orders", "method": {"name": "r²SCAN+rVV10", "program": "dft", "known_error": "On compounds of Ce, Yb and the actinides in our tests, it told rightly whether a magnet has a net moment or is an antiferromagnet in 29 of 41, and gave moments to 30 of 43 that have no magnetic order."}, "notes": ["The moments are spins alone, and a site's is that within a sphere whose radius is about 0.4 of its atom's shortest bond.", "A label such as Te1 counts that element's sites, in the structure's order.", "The values with spin–orbit coupling rest on a further run, with no atom moved and the spins started along c. All the others leave it out. A small change in an actinide's spin doesn't show that the coupling matters little.", "A partly filled 5f shell has several states in r²SCAN, and a calculation can end in one that is up to 0.1 eV per atom above the lowest, with another gap and another ranking of the magnetic orders.", "The moments on plutonium are the spins alone, without the orbital moment, which opposes the spin and is usually as large or larger. The real moments on plutonium, and their order, may be quite different, or they may vanish. With five 5f electrons plutonium's real moment is about 1 μB at most, and with six it is zero, so a larger spin here doesn't mean a larger real moment.", "The ground state's band edges weren't searched for again with spin–orbit coupling, so its gap with that may be too wide. The ground state's two gaps alone don't show whether spin–orbit coupling has inverted the bands."], "caution": "Some of these results are doubtful; see the notes after them.", "structure": {"cell": {"a": 4.388, "b": 16.599, "c": 11.419}, "sites": [["Cs", "4c", 0, 0.2574, 0.25], ["Cu", "4c", 0, 0.5346, 0.25], ["Pu", "4a", 0, 0, 0], ["Te", "4c", 0, 0.9425, 0.25], ["Te", "8f", 0, 0.3788, 0.5603]], "relaxed_in": "r²SCAN+rVV10", "starting_structure": "a calculated one from the Alexandria database"}, "values": {"magnetic_order": "antiferromagnetic", "kind_of_order_is_decided_in_this_method": true, "net_moment_μB_per_formula_unit": 0.0, "site_moments_μB": {"Cu": [0.13, -0.13], "Pu": [4.55, -4.55], "Te1": [0.11, -0.11], "Te2": [0.11, -0.11]}, "with_spin_orbit": {"sizes_of_spin_moments_μB": {"Pu": 4.33}}, "without_it_on_the_same_k_points": {"sizes_of_spin_moments_μB": {"Pu": 4.55}}, "list_of_orders": [{"order": "the ground state's order (spins opposed in none of the Pu–Pu pairs at 4.39 Å, none at 5.71 Å and all at 8.58 Å)", "energy_meV_per_magnetic_atom": -1.8}, {"order": "parallel spins", "energy_meV_per_magnetic_atom": 0}, {"order": "spins opposed in none of the Pu–Pu pairs at 4.39 Å, half at 5.71 Å and all at 8.58 Å", "energy_meV_per_magnetic_atom": 6.0}, {"order": "spins opposed in all of the Pu–Pu pairs at 4.39 Å, none at 5.71 Å and half at 8.58 Å", "energy_meV_per_magnetic_atom": 6.3}, {"order": "spins opposed in all of the Pu–Pu pairs at 4.39 Å, all at 5.71 Å and half at 8.58 Å", "energy_meV_per_magnetic_atom": 19.1}]}, "ground_state": {"method": "r²SCAN+rVV10", "program": "dft", "energy_above_hull_meV_per_atom": 0}, "notes_on_the_results": {"notes": ["By their coarse meshes of k-points, the list's energies can be several meV off.", "Spins are parallel out to 7.20 Å, and opposed in all of the Pu–Pu pairs at 8.58 Å and in none at 8.78 Å. The spins form alternating (010) layers, 8.3 Å apart. The pairs that Te bridges at over 140° are Pu–Te–Pu at 5.71 Å (143°), all parallel.", "This is the lowest state found from nine collinear starts. The list's distances and energies, per Pu, are from rougher runs with fewer k-points, on the structure relaxed from parallel spins. With the full k-points, and relaxed only where that promised a gain, this state lies 1.8 meV per Pu below parallel spins. Relaxing this order promised next to no gain, so its structure is the one to which the parallel start relaxed. The list leaves out further states, from +7.0 up.", "In r²SCAN+rVV10, a gap as narrow as this crystal's is often half the real one, or less."]}}